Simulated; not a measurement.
{"formula": "MgHf2MnIr2Al2", "space_group": "P-4m2", "property": "electric field gradients and quadrupole couplings", "method": {"name": "r²SCAN", "program": "dft", "known_error": "These runs use the DFT code's usual PAW data, as the ground state did."}, "notes": ["The gradients are for atoms at rest. Vzz is the tensor's principal value of largest size. A coupling is the size of eQVzz/h, for the isotope's tabulated quadrupole moment Q (Stone, IAEA, INDC(NDS)-0833, 2021). A site's number counts its element's sites in the structure's order.", "Spin–orbit coupling is left out, which can move the gradients at and beside Hf and Ir. In our tests it moved some heavy elements' by next to nothing, and Bi's in Bi₂Se₃ by over half.", "The gradients are those of the magnetic state, whose order, uneven filling of the orbitals or slight distortion can give a site a gradient or an asymmetry that the structure's symmetry forbids. Where it makes a site's atoms differ, the largest is given. An NQR line leaves out the hyperfine field of that order, which would split it.", "The remaining notes are on the crystal's structure and ground state.", "r²SCAN can give a metal moments that are too large, or that the real one lacks, and can choose the wrong order."], "caution": "Some of these results are doubtful; see the notes after them.", "values": {"sites": {"Mg": {"Vzz_1e21_V_per_m2": -0.05, "asymmetry": 0.0, "isotope": "25Mg", "quadrupole_coupling_size_MHz": 0.259, "highest_NQR_line_MHz": 0.078}, "Hf": {"Vzz_1e21_V_per_m2": 4.04, "asymmetry": 0.87, "isotope": "177Hf", "quadrupole_coupling_size_MHz": 329, "highest_NQR_line_MHz": 64.8}, "Mn": {"Vzz_1e21_V_per_m2": 0.08, "asymmetry": 0.0, "isotope": "55Mn", "quadrupole_coupling_size_MHz": 0.61, "highest_NQR_line_MHz": 0.183}, "Ir1": {"Vzz_1e21_V_per_m2": 3.64, "asymmetry": 0.0, "Vzz_axis": "along c", "isotope": "191Ir", "quadrupole_coupling_size_MHz": 71.9, "highest_NQR_line_MHz": 35.9}, "Ir2": {"Vzz_1e21_V_per_m2": -4.85, "asymmetry": 0.0, "Vzz_axis": "along c", "isotope": "191Ir", "quadrupole_coupling_size_MHz": 95.7, "highest_NQR_line_MHz": 47.9}, "Al": {"Vzz_1e21_V_per_m2": 0.28, "asymmetry": 0.2, "isotope": "27Al", "quadrupole_coupling_size_MHz": 0.984, "highest_NQR_line_MHz": 0.293}}}, "structure": {"cell": {"a": 4.507, "c": 6.335}, "sites": [["Mg", "1a", 0, 0, 0], ["Hf", "2g", 0, 0.5, 0.2548], ["Mn", "1c", 0.5, 0.5, 0.5], ["Ir", "1b", 0.5, 0.5, 0], ["Ir", "1d", 0, 0, 0.5], ["Al", "2g", 0, 0.5, 0.7442]], "relaxed_in": "r²SCAN", "starting_structure": "a calculated one from the Open Quantum Materials Database"}, "ground_state": {"method": "r²SCAN", "program": "dft", "energy_above_hull_meV_per_atom": 60, "magnetic_order": "antiferromagnetic"}, "notes_on_the_results": {"notes": ["By Löwdin's projections in the DFT code, Ir1's d orbitals hold 8.04 electrons, and dxy + dx²−y² − (dxz + dyz)/2 − dz² is +0.02, with z along the axis of Vzz; Ir2's d orbitals hold 8.03 electrons, and dxy + dx²−y² − (dxz + dyz)/2 − dz² is −0.02, with z along the axis of Vzz. These counts move charge from anions to cations, so they compare only between sites with like neighbours, and to about 0.03 electron. A positive imbalance makes Vzz more positive, but uneven p orbitals, which aren't counted, often outweigh it.", "The gradient at Ir1 and Ir2 is less sure than the known error says.", "At Mg, Hf, Mn and Al, a coarser mesh of k-points may change the gradient by up to a quarter, or by 0.04 × 10²¹ V/m² where it is small.", "Where the asymmetry is near 1, Vzz's sign and axis say little."]}, "run_times": {"this_property": ["r²SCAN single point with electric field gradients (16 atoms, 686 k-points, spin-polarised): 3.1 min on 16 vCPUs (Intel Xeon).", "r²SCAN single point with electric field gradients on a coarser k-mesh as a check (16 atoms, 360 k-points, spin-polarised): 5.3 min on 4 vCPUs (Intel Xeon).", "r²SCAN single point (16 atoms, 360 k-points, spin-polarised): 78 s on 16 vCPUs (Intel Xeon).", "Together these used 91 vCPU-minutes."]}}